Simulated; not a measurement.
{"formula": "Ba5SrS6", "space_group": "C2/m", "property": "Seebeck coefficient against doping and temperature", "of": {"carriers": "holes"}, "method": {"name": "Boltzmann equation at a constant relaxation time, on HSE06's bands with spin–orbit coupling, as our own script fitted them to its levels and r²SCAN's", "program": "The DFT code and BoltzTraP2 26.3.1", "known_error": "In our only tests with gaps over 1 eV in r²SCAN, on three oxides and TiCoSb, whose gaps reach 2.2 eV, it fell short of all 14 measured coefficients, typically by a third."}, "notes": ["BoltzTraP2 interpolated the bands from 436 k-points that symmetry leaves distinct, and misses further points near the edges by about 4 meV.", "Each mass is that of one parabolic band with as many holes and the same conductivity or Seebeck coefficient.", "The values without an axis are for grains of all orientations side by side. In so low a symmetry the axes are the conductivity's principal ones, which are found anew at each doping and temperature.", "While one sign of carrier conducts, the coefficient depends on how the relaxation time changes with energy, and not on its length. The second set of values has scattering in proportion to the density of states, which in doped crystals missed measurements by more, nearly always falling short, and sometimes had the wrong sign.", "Doping only moves the Fermi level in the static crystal's bands, which is crude at 10²¹ per cm³. Phonon drag and polarons are left out, and whether the crystal can be so doped or so heated isn't calculated.", "The remaining notes are on the crystal's structure and ground state.", "The gap in r²SCAN+rVV10 is typically 20 to 30% too narrow, by our tests."], "caution": "Some of these results are doubtful; see the notes after them.", "structure": {"cell": {"a": 7.757, "b": 13.432, "c": 7.753, "beta": 109.51}, "sites": [["Ba", "2a", 0, 0, 0], ["Ba", "4g", 0, 0.3328, 0], ["Ba", "4h", 0, 0.1666, 0.5], ["Sr", "2d", 0, 0.5, 0.5], ["S", "4i", 0.2572, 0, 0.7452], ["S", "8j", 0.2439, 0.3378, 0.7451]], "relaxed_in": "r²SCAN+rVV10", "starting_structure": "a calculated one from the Alexandria database"}, "values": {"net_doping_per_cm3": [1e+18, 1e+19, 1e+20, 1e+21], "seebeck_coefficient_microvolt_per_K": {"300 K": [585, 388, 210, 104], "600 K": [722, 524, 331, 161], "900 K": [784, 585, 388, 201]}, "seebeck_coefficient_with_scattering_by_density_of_states_microvolt_per_K": {"300 K": [495, 300, 124, 24], "600 K": [611, 414, 222, 70], "900 K": [685, 486, 291, 115]}, "seebeck_coefficient_by_axis_microvolt_per_K": {"best conducting": {"300 K": [585, 389, 213, 110], "600 K": [732, 534, 341, 171], "900 K": [796, 597, 400, 213]}, "second": {"300 K": [582, 386, 207, 106], "600 K": [721, 524, 330, 161], "900 K": [781, 583, 386, 198]}, "third": {"300 K": [586, 390, 211, 95], "600 K": [711, 513, 319, 148], "900 K": [771, 573, 376, 189]}}, "conductivity_over_relaxation_time_1e18_per_ohm_m_s": {"300 K": [0.029, 0.29, 2.8, 25], "600 K": [0.024, 0.24, 2.4, 21], "900 K": [0.019, 0.19, 1.9, 17]}, "conductivity_over_relaxation_time_by_axis_1e18_per_ohm_m_s": {"best conducting": {"300 K": [0.029, 0.29, 2.8, 27], "600 K": [0.025, 0.25, 2.5, 23], "900 K": [0.021, 0.21, 2.1, 20]}, "second": {"300 K": [0.029, 0.29, 2.8, 24], "600 K": [0.024, 0.24, 2.3, 20], "900 K": [0.019, 0.18, 1.8, 16]}, "third": {"300 K": [0.028, 0.28, 2.7, 24], "600 K": [0.023, 0.23, 2.2, 19], "900 K": [0.017, 0.17, 1.7, 15]}}, "fermi_level_below_the_valence_band_top_eV": {"300 K": [-0.1, -0.04, 0.03, 0.14], "600 K": [-0.28, -0.16, -0.04, 0.11], "900 K": [-0.5, -0.32, -0.14, 0.06]}, "conductivity_mass_in_electron_masses": {"300 K": [0.98, 0.98, 1.0, 1.1], "600 K": [1.2, 1.2, 1.2, 1.3], "900 K": [1.5, 1.5, 1.5, 1.7]}, "seebeck_mass_in_electron_masses": {"300 K": [2.0, 2.0, 2.3, 3.8], "600 K": [2.9, 2.9, 3.0, 3.4], "900 K": [3.2, 3.2, 3.2, 3.2]}, "highest_power_factor_over_relaxation_time_1e10_W_per_m_K2_s": {"300 K": 27, "600 K": 54, "900 K": 68}, "doping_at_that_power_factor_per_cm3": {"300 K": 1e+21, "600 K": 1e+21, "900 K": 1e+21}, "seebeck_coefficient_at_that_power_factor_microvolt_per_K": {"300 K": 104, "600 K": 161, "900 K": 201}, "gap_of_these_bands_eV": 3.09}, "ground_state": {"method": "r²SCAN+rVV10", "program": "dft", "energy_above_hull_meV_per_atom": 10, "magnetic_order": "none"}, "notes_on_the_results": {"notes": ["The bands are r²SCAN's, corrected by a fit to HSE06's own levels at 40 k-points. Near the edges the fit misses a point that is left out of it by about 4 meV, on average.", "The bands have a gap of 3.09 eV, against a gap of 2.54 eV in r²SCAN with spin–orbit coupling.", "Within 0.3 eV of their top, the valence bands have maxima at Γ (one valley, shared by 2 bands), at the zone-boundary point k = (0.5, 0.5, −0.5) (2 valleys, 0.12 eV lower), at the zone-boundary point k = (0, 1, 0) (one valley, 0.13 eV lower), at Γ (one valley, 0.15 eV lower) and further off at other points. Here k is in the reciprocal axes of the conventional cell. Valleys with a barrier of under 15 meV between them count as one.", "The highest power factor is sought among the dopings of 10¹⁷ to 10²¹ per cm³ that give the coefficient the carriers' own sign, and leave the Fermi level within 0.5 eV of the gap. At 300, 600 and 900 K it is still rising at one of those limits."]}, "run_times": {"this_property": ["r²SCAN single point (12 atoms, 3×3×3 k-mesh): 9 s on 4 vCPUs (AMD EPYC).", "r²SCAN single point (12 atoms, 5×5×5 k-mesh): 12 s on 16 vCPUs (AMD EPYC).", "r²SCAN single point with band energies, 2 runs (12 atoms, 3×3×3 k-mesh): 10 s (bands at 81 k-points) and 13 s (bands at 45 k-points) on 16 vCPUs (AMD EPYC).", "r²SCAN single point with band energies (12 atoms, 3×3×3 k-mesh, bands at 11 k-points): 11 s on 4 vCPUs (AMD EPYC).", "r²SCAN+SOC single point with band energies, 8 runs (12 atoms, 3×3×3 k-mesh): from 11 s (bands at 6 k-points) to 65 s (bands at 113 k-points) on 16 vCPUs, summing to 4.6 min.", "Gaussian-process model of a hybrid's correction to the bands, 3 runs: 4 to 5 s each on 4 vCPUs (Intel Xeon), summing to 13 s.", "HSE06+SOC single point with band energies, 2 runs (12 atoms, 12 k-points, light settings): 2.2 min (bands at 15 k-points) and 2.7 min (bands at 19 k-points) on 16 vCPUs.", "BoltzTraP2, band interpolation and Boltzmann transport (12 atoms, 18 bands, 436 irreducible k-points): 6 s on 4 vCPUs (Intel Xeon).", "BoltzTraP2, band interpolation and search for valleys (12 atoms, 18 bands, 436 irreducible k-points): 3 s on 4 vCPUs (Intel Xeon).", "Together these used 2.8 vCPU-hours."]}}